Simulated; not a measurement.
{"formula": "La2Ir3AgAs4", "space_group": "P-4m2", "property": "plasma frequency and Fermi velocity", "method": {"name": "r²SCAN", "program": "The DFT code and BoltzTraP2 26.3.1", "known_error": "In our tests on 28 metals, its plasma frequencies missed the measured ones by 13% in the median and were mostly too high, most of all in the magnets Fe and FeSn, at 1.7 and 2.6 times the measured."}, "notes": ["BoltzTraP2 interpolated the bands from 952 irreducible k-points. The sums over the Fermi surface are at 300 K, without spin–orbit coupling. The plasma frequency is Drude's, unscreened. All electrons are taken to have one mean free path λ, which isn't calculated. Correlations that make electrons heavier are left out.", "These are the figures of the magnetic order that is given, and can change much with that order."], "caution": "The crystal's structure or ground state is in some doubt; see the notes after the results.", "structure": {"cell": {"a": 4.419, "c": 9.92}, "sites": [["La", "2g", 0, 0.5, 0.256], ["Ir", "1a", 0, 0, 0], ["Ir", "2g", 0, 0.5, 0.6106], ["Ag", "1b", 0.5, 0.5, 0], ["As", "1c", 0.5, 0.5, 0.5], ["As", "1d", 0, 0, 0.5], ["As", "2g", 0, 0.5, 0.8588]], "relaxed_in": "r²SCAN", "starting_structure": "a calculated one from the Alexandria database"}, "values": {"plasma_frequency_eV": 3.59, "rms_fermi_velocity_1e5_m_per_s": 4.48, "resistivity_times_mean_free_path_1e-16_ohm_m2": 19.4, "lowest_plasma_frequency_eV": 2.74, "highest_plasma_frequency_eV": 3.94, "resistivity_times_mean_free_path_along_best_axis_1e-16_ohm_m2": 15.8, "resistivity_times_mean_free_path_along_worst_axis_1e-16_ohm_m2": 35.6}, "ground_state": {"method": "r²SCAN", "program": "dft", "energy_above_hull_meV_per_atom": 78, "magnetic_order": "antiferromagnetic", "kind_of_order_is_decided_in_this_method": false}, "notes_on_the_results": {"notes": ["The plasma frequency is 3.94 eV in the ab plane and 2.74 along c, with a root mean square of 3.59. On their own k-mesh, these sums have 0.48 states per eV and atom at the Fermi level.", "The resistivity times λ is 15.8 × 10⁻¹⁶ Ω m² in the ab plane and 35.6 along c, with a harmonic mean of 19.4.", "The remaining notes are on the crystal's structure and ground state.", "The magnetic order is undecided, since the lowest states are too close to rank with confidence. Only some starts reach its moments, and DFT often gives such a metal moments that the real one lacks, so this one's may not be real."]}, "run_times": {"this_property": ["r²SCAN single point with band energies, 11 runs (20 atoms, 256 k-points, spin-polarised): from 60 s (bands at 40 k-points) to 15 min (bands at 320 k-points) on 16 vCPUs (AMD EPYC), summing to 47 min.", "BoltzTraP2, band interpolation and Boltzmann transport, 5 runs (20 atoms, 20 bands): from 4 s (77 irreducible k-points) to 14 s (952 irreducible k-points) on 4 vCPUs (AMD EPYC), summing to 36 s.", "Together these used 13 vCPU-hours."]}}